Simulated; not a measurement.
{"formula": "FeSeO4", "space_group": "Pnma", "property": "electric field gradients and quadrupole couplings", "method": {"name": "r²SCAN+U (U = 2.5 eV on Fe)", "program": "dft", "known_error": "In our tests on 74 crystals, none a known magnet or with a U, 83 quadrupole couplings lay typically 10% from the measured ones, but small ones can be far off, and in four salts with nearly degenerate d orbitals Fe's Mössbauer splittings were mostly 1.6 to 3 times too large."}, "notes": ["The gradients are for atoms at rest. Vzz is the tensor's principal value of largest size. A coupling is the size of eQVzz/h, for the isotope's tabulated quadrupole moment Q (Stone, IAEA, INDC(NDS)-0833, 2021). A site's number counts its element's sites in the structure's order.", "The gradients are those of the magnetic state, whose order, uneven filling of the orbitals or slight distortion can give a site a gradient or an asymmetry that the structure's symmetry forbids. Where it makes a site's atoms differ, the largest is given. An NQR line leaves out the hyperfine field of that order, which would split it.", "The remaining notes are on the crystal's structure and ground state.", "In our tests on oxides, the gap in r²SCAN with a U missed measured ones by 0.5 eV on average, and was about as often too wide as too narrow.", "r²SCAN+U can choose the wrong magnetic order, or give one to a crystal that really has none."], "caution": "The crystal's structure or ground state is in some doubt; see the notes after the results.", "values": {"sites": {"Fe": {"Vzz_1e21_V_per_m2": 15.5, "asymmetry": 0.55}, "Se": {"Vzz_1e21_V_per_m2": -1.53, "asymmetry": 0.15}, "O1": {"Vzz_1e21_V_per_m2": 18.1, "asymmetry": 0.19, "Vzz_axis": "towards a neighbouring Se", "isotope": "17O", "quadrupole_coupling_size_MHz": 11.2, "highest_NQR_line_MHz": 3.33}, "O2": {"Vzz_1e21_V_per_m2": 17.5, "asymmetry": 0.28, "Vzz_axis": "towards a neighbouring Se", "isotope": "17O", "quadrupole_coupling_size_MHz": 10.8, "highest_NQR_line_MHz": 3.21}, "O3": {"Vzz_1e21_V_per_m2": 17.5, "asymmetry": 0.22, "Vzz_axis": "towards a neighbouring Se", "isotope": "17O", "quadrupole_coupling_size_MHz": 10.9, "highest_NQR_line_MHz": 3.22}}}, "structure": {"cell": {"a": 9.181, "b": 6.833, "c": 4.959}, "sites": [["Fe", "4a", 0, 0, 0], ["Se", "4c", 0.1796, 0.25, 0.4762], ["O", "4c", 0.1194, 0.25, 0.7909], ["O", "4c", 0.361, 0.25, 0.4524], ["O", "8d", 0.125, 0.0484, 0.3295]], "relaxed_in": "r²SCAN+U (U = 2.5 eV on Fe)", "starting_structure": "a guess, made by putting other elements into another crystal's structure, and relaxing or resizing it with learned potentials"}, "ground_state": {"method": "r²SCAN+U", "program": "dft", "energy_above_hull_meV_per_atom": 76, "magnetic_order": "antiferromagnetic"}, "notes_on_the_results": {"notes": ["By Löwdin's projections, O1's p orbital along the axis of Vzz holds 1.38 electrons, and the two across it 1.82 each on average; O2's p orbital along the axis of Vzz holds 1.40 electrons, and the two across it 1.83 each on average; O3's p orbital along the axis of Vzz holds 1.39 electrons, and the two across it 1.82 each on average. These counts move charge from anions to cations, so they compare only between sites with like neighbours, and to about 0.03 electron. In our tests such counts followed large changes of a gradient, but not always those of about 10%.", "The remaining notes are on the crystal's structure and ground state.", "The electrons with a U may settle in several states, and this is the lowest that a search found in this cell."]}, "run_times": {"this_property": ["r²SCAN+U single point with electric field gradients (24 atoms, 120 k-points, spin-polarised): 36 s on 16 vCPUs (Intel Xeon).", "r²SCAN+U single point (24 atoms, 120 k-points, spin-polarised): 72 s on 16 vCPUs (Intel Xeon).", "Together these used 29 vCPU-minutes."]}}